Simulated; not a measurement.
{"formula": "Rh3PdGe4", "space_group": "Pm", "property": "Bader charges", "method": {"name": "r²SCAN, with Bader's analysis of the density", "program": "our DFT code", "known_error": "In our tests on over 100 crystals, our DFT code's and VASP's mean charges of an element differed by 0.01 e in the median, and by about 0.3 e at most, in perchlorates, where our DFT code's match a calculation with all the electrons."}, "notes": ["A Bader charge is not an oxidation state: in a salt it's usually smaller, and in an alloy it also counts how the atoms share the space.", "Our own script averages the atoms' charges, and gives any maximum of the density on a bond between two like atoms of a non-metal or metalloid to those atoms.", "Electrons between the atoms, as in an electride, count as an atom's unless the density has a maximum there."], "values": {"mean_charges_e": {"Rh": -0.43, "Pd": -0.36, "Ge": 0.41}, "mean_basin_volumes_Å3": {"Rh": 16.6, "Pd": 16.8, "Ge": 14.0}}, "structure": {"cell": {"a": 5.614, "b": 3.434, "c": 6.375, "beta": 90.32}, "sites": [["Rh", "1a", 0, 0, 0], ["Rh", "1a", 0.5004, 0, 0.0935], ["Rh", "1b", 0.0043, 0.5, 0.5977], ["Pd", "1b", 0.5057, 0.5, 0.4967], ["Ge", "1a", 0.3051, 0, 0.731], ["Ge", "1a", 0.8222, 0, 0.3648], ["Ge", "1b", 0.189, 0.5, 0.2236], ["Ge", "1b", 0.6984, 0.5, 0.8749]], "relaxed_in": "r²SCAN", "starting_structure": "a calculated one from the Open Quantum Materials Database"}, "ground_state": {"method": "r²SCAN", "program": "our DFT code", "energy_above_hull_meV_per_atom": 0, "magnetic_order": "none"}, "run_times": {"this_property": ["Our DFT code, r²SCAN single point with Bader charges (8 atoms, 672 k-points): 25 s on 16 vCPUs (AMD EPYC)."]}}